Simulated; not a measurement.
{"formula": "Sr2Pb2EuCu3O8", "space_group": "P4/mmm", "property": "refractive index and optical absorption", "method": {"name": "r²SCAN by independent particles, moved to HSE06's gap, without excitons, local fields, phonons or spin–orbit coupling", "program": "dft", "known_error": "We have no test on magnets, and in our tests on 54 other crystals with direct gaps over 1.2 eV, it missed the refractive index measured below the gap by 3% on average."}, "notes": ["Spin–orbit coupling, which is left out, splits a partly filled f shell, and may change the gap and this spectrum markedly.", "The onsets share the error of HSE06's gap. In our tests on 44 magnetic insulators of 3d metals, HSE06 missed the measured gap, mostly an edge of absorption, by 0.7 eV on average, and was usually too wide.", "The remaining notes are on the crystal's structure and ground state.", "r²SCAN puts Eu's filled 4f levels too high, which narrows the gap of a compound of divalent Eu or closes it, and its volume can be 5% too small. It also binds trivalent Eu too weakly, by about 0.6 eV for each Eu atom beyond its usual error, in our test against measurement. r²SCAN binds monovalent Cu in oxides too weakly against divalent Cu and the metal, by about 0.1 eV for each Cu atom in our test against measurement. So it makes Cu₂O unstable against CuO and Cu, though the real one is stable.", "Beside the open 4f shell of trivalent Ce, Eu or Yb, the gap in r²SCAN usually opens at the 4f levels, and was 4 to 8 times too narrow in our tests on five oxides.", "r²SCAN can choose the wrong magnetic order, or give one to a crystal that really has none."], "caution": "The crystal's structure or ground state is in some doubt; see the notes after the results.", "structure": {"cell": {"a": 3.817, "c": 15.843}, "sites": [["Sr", "2g", 0, 0, 0.2215], ["Pb", "2h", 0.5, 0.5, 0.3875], ["Eu", "1a", 0, 0, 0], ["Cu", "1b", 0, 0, 0.5], ["Cu", "2h", 0.5, 0.5, 0.1065], ["O", "2g", 0, 0, 0.3838], ["O", "2h", 0.5, 0.5, 0.2516], ["O", "4i", 0, 0.5, 0.0957]], "relaxed_in": "r²SCAN", "starting_structure": "a calculated one from the Materials Project"}, "values": {"refractive_index_at_long_wavelengths": 2.5, "electronic_permittivity": 6.25, "refractive_index_at_589_nm": 3.17, "refractive_index_at_589_nm_by_polarisation": {"across c": 3.38, "along c": 2.7}, "birefringence_at_long_wavelengths": 0.245, "birefringence_at_589_nm": 0.682, "abbe_number": null, "onset_of_direct_absorption_at_1_per_μm_eV": 1.97, "onset_above_band_gap_eV": 0.0, "onset_of_direct_absorption_at_10_per_μm_eV": 2.14, "direct_absorption_at_589_nm_per_μm": 4.0, "efficiency_of_an_ideal_solar_cell_0.5_μm_thick_by_direct_absorption_percent": 23.4}, "ground_state": {"method": "r²SCAN", "program": "dft", "energy_above_hull_meV_per_atom": 7, "magnetic_order": "antiferromagnetic"}, "notes_on_the_results": {"notes": ["Every transition is moved up by 1.79 eV, which makes the least direct gap 1.97 eV, as in HSE06. That is also its band gap.", "The transition across r²SCAN's least direct gap is forbidden or nearly so: its Kane energy 2|p|²/m is under 0.01 eV. The first transition at that point whose mean Kane energy is 1 eV or more lies 1.79 eV higher.", "Some polarisation reaches 1 per μm at 1.97 eV, and at 2.10 eV all of them do, a spread of 0.13 eV. By axis, it is first reached at 1.97 eV across c and 2.10 eV along c.", "Up to 9 eV, the mean ε₂, smoothed, has peaks of 3.1 at 2.2 eV, 6.6 at 3.2 eV and 7.5 at 5.5 eV.", "Light of 589 nm lies above the direct gap, so the index there is the real part of a complex one, which we haven't tested and which can change fast with the wavelength. The mean index doesn't rise from 656 nm to 486, where it is 2.87 and 2.58, so it has no Abbe number.", "Sunlight (AM1.5G) offers 15.4 mA/cm² above the band gap of 1.96 eV, of which a film 500 nm thick on a mirror, with no reflection at its front, absorbs 15.3. With only the radiative loss of a perfect absorber with that gap, a film's efficiency would be 23.4%. That is as uncertain as the absorption near the edge.", "The shift exceeds the gap that it corrects, so the strength of the absorption near the edge is uncertain. Where that absorption is strong, the index is uncertain too, even at long wavelengths. In a magnet one shift for all transitions is crude, and those within an ion's own shell, which colour many such crystals, are missing. With Pb, spin–orbit coupling could lower the edge by anything from almost nothing to about 1.2 eV, depending on which states form it. If p, d or f levels of Pb form a band edge, spin–orbit coupling mixes them, which can brighten a weak or forbidden transition, though not one that parity forbids, and can shrink the spread between polarisations. r²SCAN misplaces the f levels of Eu, so the transitions from or to them are unreliable.", "The remaining notes are on the crystal's structure and ground state.", "Its Eu has a moment of about 6 μB, which marks it as trivalent, or nearly so. The real trivalent ion has no moment in its ground state, since its orbital moment, which is left out here, cancels its spin. r²SCAN also puts its one empty majority-spin 4f level at or just above the Fermi level, which closes any real gap or makes it far too narrow.", "The ground state's band edges weren't searched for again with spin–orbit coupling, so its gap with that may be too wide."]}, "run_times": {"this_property": ["HSE06 single point with band energies (32 atoms, 16 k-points, bands at 4 k-points, spin-polarised): 2.4 min on 16 vCPUs (AMD EPYC).", "r²SCAN single point with independent-particle optics, 2 runs (32 atoms, 100 k-points, spin-polarised): 82 s (1 k-point for the optics, 81 empty bands) and 30 min (142 empty bands) on 16 vCPUs (AMD EPYC).", "Together these used 9.0 vCPU-hours."]}}